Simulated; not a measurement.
{"formula": "Mg2(BO3)F", "space_group": "Pnma", "property": "surface energy and band edges", "of": {"face": "(1 1 1)", "termination": "half a plane of Mg2B2O6, with F at 0.45 Å beneath it as cut"}, "method": {"name": "r²SCAN on a slab, with HSE06 for the band edges that are marked so", "program": "dft", "known_error": "In our tests on ten faces, ionisation energies were on average 0.4 eV off in HSE06 and 0.8 in r²SCAN, and up to 1.1 and 1.7 too low (MgO), and seven faces' affinities 0.3 and 0.4 eV off on average, and up to 0.9 and 1.2; the surface energy is untested."}, "notes": ["The band edges are the crystal's own, and leave out the face's states in the gap.", "The cut leaves half of one plane on each side, and a face that ends in a whole plane can have very different values.", "The cut breaks 14.5 Mg–O (2.00 to 2.13 Å) and 6.2 Mg–F (2.07 to 2.15 Å) bonds per nm², for the two new faces together.", "The slab is bare and stoichiometric. A learned potential (PET-OMat) chose its cut and starting positions, from which r²SCAN relaxed it, with its middle held. A reconstruction may have been missed.", "The remaining notes are on the crystal's structure and ground state.", "The gap in r²SCAN is typically 20 to 30% too narrow, by our tests."], "caution": "Some of these results are doubtful; see the notes after them.", "structure": {"cell": {"a": 9.328, "b": 3.091, "c": 9.41}, "sites": [["Mg", "4c", 0.1017, 0.25, 0.1813], ["Mg", "4c", 0.1345, 0.25, 0.57], ["B", "4c", 0.173, 0.25, 0.87], ["O", "4c", 0.0285, 0.25, 0.8571], ["O", "4c", 0.2387, 0.25, 0.0025], ["O", "4c", 0.2569, 0.25, 0.7483], ["F", "4c", 0.0081, 0.25, 0.39]], "relaxed_in": "r²SCAN", "starting_structure": "a measured one from the Crystallography Open Database", "slab": {"atoms": 168, "thickness_A": 16.8, "surface_cell": {"a": 9.83, "b": 9.9, "gamma": 84.4}}}, "values": {"surface_energy_J_per_m2": 1.2, "ionisation_energy_eV": 6.82, "electron_affinity_eV": 1.41, "ionisation_energy_hse06_eV": 7.7, "electron_affinity_hse06_eV": 1.16, "gap_at_face_eV": 4.32, "filled_surface_states_above_valence_top_eV": 0.4, "empty_surface_states_below_conduction_bottom_eV": 0.69, "tensile_surface_stress_averaged_over_directions_N_per_m": 0.2, "outer_atoms_move_out_from_slab_middle_A": {"B": -0.06, "O": {"least": -0.43, "greatest": 0.17}, "Mg": -0.56}}, "ground_state": {"method": "r²SCAN", "program": "dft", "energy_above_hull_meV_per_atom": 4, "magnetic_order": "none"}, "notes_on_the_results": {"notes": ["Relaxing moves O atoms by up to 1.1 Å, so the values are of a face that has rearranged, and may no longer end as it was cut.", "Another cut of this face gives 1.17 J/m²."]}, "run_times": {"this_property": ["The learned potential PET-OMat, first guess at the structure, which DFT may not use (28 atoms): 20 s on 4 vCPUs (AMD EPYC).", "The learned potential PET-OMat, screening and relaxations of candidate slabs, 4 runs: from 4.8 min (at most 128 atoms, 1 face) to 17 min (at most 128 atoms, 14 faces) on 16 vCPUs, summing to 34 min.", "r²SCAN relaxation in a fixed cell, 10 runs (4 k-points, cell with vacuum): from 29 s (112 atoms, 6 steps) to 74 s (168 atoms, 5 steps) on 16 vCPUs (AMD EPYC), summing to 8.7 min.", "r²SCAN single point, 15 runs (cell with vacuum): from 14 s (112 atoms, 4 k-points) to 79 s (168 atoms, 9 k-points) on 16 vCPUs, summing to 11 min.", "r²SCAN single point, 3 runs (28 atoms): from 12 s (60 k-points) to 22 s (81 k-points) on 4 vCPUs, summing to 56 s.", "r²SCAN single point with band energies, 5 runs (168 atoms, cell with vacuum): from 1.9 min (6 k-points, bands at 12 k-points) to 2.8 min (9 k-points, bands at 12 k-points) on 16 vCPUs (AMD EPYC), summing to 11 min.", "r²SCAN single point with band energies, 2 runs (28 atoms, bands at 1 k-point): 10 s (24 k-points) and 10 s (32 k-points) on 4 vCPUs (AMD EPYC).", "HSE06 single point with band energies (28 atoms, 24 k-points, bands at 2 k-points): 15 s on 16 vCPUs (AMD EPYC).", "HSE06 single point, 5 runs (112 atoms, 4 k-points, cell with vacuum): 2.7 to 2.9 min each on 16 vCPUs (AMD EPYC), summing to 14 min.", "Together these used 21 vCPU-hours.", "These runs were for 5 cuts of its faces together."]}}